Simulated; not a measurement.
{"formula": "AgFeGe2O6", "space_group": "C2/c", "property": "relaxed structure and formation energy", "method": {"name": "r²SCAN+U (U = 2.5 eV on Fe)", "program": "dft", "known_error": "On oxides and halides with a U in our tests, it missed measured formation enthalpies by 0.03 eV per atom and volumes by 1% on average. Its competing phases and elements may have used one too. Put on one zero, their energies agreed within 0.13 meV per atom in nine of ten, but about one magnetic run in fifty ended in another state."}, "notes": ["A learned potential took the relaxation's first steps, and DFT finished it. No distortion of lower symmetry was looked for, except any that an order of spins or orbitals brings, so the crystal may be unstable against one.", "The hull is built from a list of measured and predicted phases of these elements, in the same method. Most of those were relaxed by a learned potential and then loosely by DFT, which in a few left the potential's cell as it was.", "The energies of the metals with a U, and of O₂, F₂ and Cl₂, each have a shift that is fitted to measured formation enthalpies.", "A label such as O1 counts that element's sites, in the structure's order.", "The formation energy is relative to fcc Ag, Fe's fitted energy, diamond Ge and O₂'s fitted energy.", "Our list of phases has no other structure of this formula, so none was compared.", "Its gap is called direct or indirect in the zone of the magnetic cell, which is twice as large as the crystal's primitive cell and folds its bands.", "In our tests on oxides, the gap in r²SCAN with a U missed measured ones by 0.5 eV on average, and was about as often too wide as too narrow.", "r²SCAN+U can choose the wrong magnetic order, or give one to a crystal that really has none."], "values": {"formation_energy_eV_per_atom": -1.589, "energy_above_hull_meV_per_atom": 28, "band_gap_eV": 2.19, "gap_is_direct": false, "least_direct_gap_eV": 2.22, "density_g_per_cm3": 5.56, "volume_Å3_per_atom": 12.09, "magnetic_order": "antiferromagnetic", "kind_of_order_is_decided_in_this_method": true, "net_moment_μB_per_formula_unit": 0.0, "dimensions_of_bonding": 3, "is_polar": false, "nearest_neighbours_Å": {"Ge–O": 1.73, "Fe–O": 1.94, "Ag–O": 2.45}, "neighbours": {"Ag": "8 O at 2.45 to 2.96 Å [2 more O at 3.52 Å]", "Fe": "6 O (2 at 1.94, 2 at 2.06 and 2 at 2.12 Å) [FeO₆ octahedron, angles 75 to 106°]", "Ge": "4 O at 1.73 to 1.78 Å [GeO₄ tetrahedron, angles 103 to 117°]", "O1": "1 Ge at 1.75 Å, 2 Fe at 2.06 and 2.12 Å and 1 Ag at 2.47 Å", "O2": "2 Ge at 1.76 and 1.78 Å (133° apart) and 2 Ag at 2.45 and 2.96 Å", "O3": "1 Ge at 1.73 Å, 1 Fe at 1.94 Å (Ge–O–Fe 144°) and 1 Ag at 2.68 Å"}, "shortest_distances_of_other_pairs_Å": {"Ag–Ge": 3.24, "Ge–Ge": 3.25, "Fe–Ge": 3.27, "Ag–Fe": 3.3, "Fe–Fe": 3.31}, "lowest_mixture_of_other_formulas": [{"formula": "GeO2", "space_group": "P4_2/mnm", "share_of_atoms": 0.6, "formation_energy_eV_per_atom": -1.917, "structure_is_from": "the Materials Project"}, {"formula": "AgFeO2", "space_group": "R-3m", "share_of_atoms": 0.4, "formation_energy_eV_per_atom": -1.168, "structure_is_from": "the Materials Project"}], "energy_above_that_mixture_meV_per_atom": 28}, "structure": {"cell": {"a": 10.088, "b": 9.043, "c": 5.552, "beta": 107.34}, "sites": [["Ag", "4e", 0, 0.2027, 0.25], ["Fe", "4e", 0, 0.5998, 0.25], ["Ge", "8f", 0.214, 0.0931, 0.7789], ["O", "8f", 0.1047, 0.426, 0.1277], ["O", "8f", 0.1412, -0.0003, 0.9874], ["O", "8f", 0.1482, 0.2703, 0.7232]], "relaxed_in": "r²SCAN+U (U = 2.5 eV on Fe)", "before_relaxation": {"source": "a calculated one from the Open Quantum Materials Database", "space_group": "C2/c", "cell": {"a": 10.132, "b": 8.949, "c": 5.532, "beta": 107.54}, "sites": [["Ag", "4e", 0, 0.2013, 0.25], ["Fe", "4e", 0, 0.599, 0.25], ["Ge", "8f", 0.2152, 0.0947, 0.7833], ["O", "8f", 0.1034, 0.4234, 0.1297], ["O", "8f", 0.1392, 0.0001, 0.9892], ["O", "8f", 0.1511, 0.2755, 0.7267]]}}, "notes_on_the_results": {"notes": ["Through its 8 O, Ag shares edges with 2 Ag, 3 Fe and 4 Ge, and corners with 4 Ge. Through its 6 O, Fe shares edges with 3 Ag and 2 Fe, and corners with 6 Ge. Through its 4 O, Ge shares edges with 2 Ag, and corners with 2 Ag, 3 Fe and 2 Ge (Ge–O–Ge 133°).", "Occupations of the d shells' natural orbitals, out of 1 for each spin, with U = 2.5 eV on Fe: Fe, majority 1.00 × 3, 0.99 × 2 and minority 0.24, 0.23, 0.10, 0.09, 0.08."]}, "run_times": {"relaxation_and_ground_state": ["The learned potential PET-OMat, first guess at the structure, which DFT may not use (20 atoms): 14 s on 4 vCPUs (AMD EPYC).", "r²SCAN+U single point, 9 runs (20 atoms): from 9 s (30 k-points, light settings) to 22 s (45 k-points, spin-polarised) on 4 vCPUs (AMD EPYC), summing to 2.3 min.", "r²SCAN+U single point, 10 runs (spin-polarised): from 12 s (40 atoms, 16 k-points, light settings) to 32 s (40 atoms, 84 k-points) on 16 vCPUs (AMD EPYC), summing to 2.8 min.", "r²SCAN+U relaxation, 2 runs (spin-polarised): 17 s (20 atoms, 36 k-points, 7 steps) and 19 s (40 atoms, 20 k-points, 4 steps) on 16 vCPUs (AMD EPYC).", "r²SCAN+U single point with band energies, 2 runs (40 atoms, 84 k-points, spin-polarised): 48 s (bands at 13 k-points) and 51 s (bands at 59 k-points) on 16 vCPUs (AMD EPYC).", "Together these used 91 vCPU-minutes."]}}